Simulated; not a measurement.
{"formula": "Sc2Mg2Ru", "space_group": "I4/mmm", "property": "Bader charges", "method": {"name": "r²SCAN, with Bader's analysis of the density", "program": "our DFT code", "known_error": "In our tests on over 100 crystals, our DFT code's and VASP's mean charges of an element differed by 0.01 e in the median, and by about 0.3 e at most, in perchlorates, where our DFT code's match a calculation with all the electrons."}, "notes": ["A Bader charge is not an oxidation state: in a salt it's usually smaller, and in an alloy it also counts how the atoms share the space.", "Our own script averages the atoms' charges, and gives any maximum of the density on a bond between two like atoms of a non-metal or metalloid to those atoms.", "Electrons between the atoms, as in an electride, count as an atom's unless the density has a maximum there."], "structure": {"cell": {"a": 3.245, "c": 19.581}, "sites": [["Sc", "4e", 0, 0, 0.4225], ["Mg", "4e", 0, 0, 0.1973], ["Ru", "2a", 0, 0, 0]], "relaxed_in": "r²SCAN", "starting_structure": "a calculated one, made by putting other elements into a structure from the Materials Project or the Crystallography Open Database and relaxing it with the learned potential PET-OMat"}, "values": {"mean_charges_e": {"Sc": 1.35, "Mg": -0.12, "Ru": -2.46}, "mean_basin_volumes_Å3": {"Sc": 12.9, "Mg": 23.4, "Ru": 30.6}}, "ground_state": {"method": "r²SCAN", "program": "our DFT code", "energy_above_hull_meV_per_atom": 0, "magnetic_order": "none"}, "run_times": {"this_property": ["Our DFT code, r²SCAN single point with Bader charges (5 atoms, 1,125 k-points): 17 s on 4 vCPUs (AMD EPYC)."]}}